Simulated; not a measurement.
{"formula": "Sc2InGe2", "space_group": "P4/mbm", "property": "optical response and colour of a metal", "method": {"name": "r²SCAN", "program": "dft", "known_error": "In our tests on 21 metals, its reflectance near 633 nm missed the measured one by 4 percentage points in the median, but by 19 to 28 in copper, TiN and AuAl₂, and in an earlier test by 38 in VN."}, "notes": ["The spectrum is that of independent particles, without local fields or spin–orbit coupling. The free electrons' damping isn't calculated, but taken as 0.1 eV. The transitions between bands are smeared by 0.1 eV, and their lifetimes, which would smooth peaks and dips, are left out.", "A reflectance is a flat surface's at normal incidence, and the colour is that of its mirror reflection in daylight. They and ε are means over polarisations. The film is free-standing and has that mean ε, and the sunlight is AM1.5G. The sphere is far smaller than the wavelength, and a value for a range is a mean over photon energy.", "The lowest plasmon is taken as the first energy at which ε₁ rises through zero with an ε₂ under 2, or under 5 if that zero is sharp. The strongest peak of energy loss can lie far higher. Over 8 eV ε₁ often grazes zero, so the plasmon can be many eV wide, and another zero could have counted. Its energy hasn't been tested against measurement."], "values": {"unscreened_plasma_energy_of_free_electrons_eV": 3.36, "least_unscreened_plasma_energy_over_polarisations_eV": 3.18, "polarisation_of_plasmon_and_onset": "none, as they are those of the mean ε", "lowest_plasmon_eV": 15.02, "interband_onset_eV": null, "reflectance_percent": {"450 nm": 57, "550 nm": 55, "633 nm": 56, "650 nm": 56}, "permittivity_at_633_nm": {"ε1": 5.5, "ε2": 28}, "interband_ε2": {"0.5 eV": 48, "0.75 eV": 35, "1 eV": 28, "1.25 eV": 28, "1.5 eV": 25, "2 eV": 27, "3 eV": 20, "5 eV": 8.5}, "colour_CIELAB": {"L*": 79, "a*": 2, "b*": -2, "C*": 2}, "sunlight_absorbed_by_an_opaque_piece_percent": 44, "daylight_through_a_10_nm_film_percent": 18, "width_of_hyperbolic_range_eV": 0.0, "absorption_of_a_small_sphere_in_water_um2_per_um3": {"400 to 700 nm": 11, "700 to 1350 nm": 4.4}, "mean_interband_ε2_from_800_to_2500_nm": 31}, "structure": {"cell": {"a": 7.075, "c": 3.946}, "sites": [["Sc", "4g", 0.1764, 0.6764, 0], ["In", "2b", 0, 0, 0.5], ["Ge", "4h", 0.3759, 0.8759, 0.5]], "relaxed_in": "r²SCAN", "starting_structure": "a calculated one from the Alexandria database"}, "ground_state": {"method": "r²SCAN", "program": "dft", "energy_above_hull_meV_per_atom": 70, "magnetic_order": "none"}, "notes_on_the_results": {"notes": ["The free electrons' plasma energy is 3.36 eV (3.4 across c and 3.2 along c). The mean ε₁ first rises through zero at 0.71 eV, but with an ε₂ of 39 that is too damped to count as a plasmon. The lowest zero that is sharp, or has little loss, is the plasmon at 15.02 eV.", "The mean ε₂ of the transitions between bands is already over 1 at 0.3 eV, the lowest energy that is looked at, so no onset is given. A clear window, in which it stays under 1 just above the plasmon, is looked for only where the plasmon lies under 5 eV.", "At 633 nm, depending on the polarisation, it reflects 57% across c and 54% along c, a contrast of 4 points by the unrounded values.", "The absorption of a small sphere of it in water has no strong, clear peak between 0.5 and 5 eV, but rises to 59 μm² per μm³ by 5 eV. The sphere's plasmon needs ε₁ near −3.5 and a small ε₂.", "From 3.03 eV to 4.63 eV, ε₁ is negative for one polarisation and positive for another, and that is the widest of several such stretches. But to count as hyperbolic it has to be larger in size than ε₂ in both, and no such range is 0.05 eV wide. Within that stretch it comes nearest at 3.28 eV, where ε is −7.7 + 17i across c and 2.7 + 12i along c."]}, "run_times": {"this_property": ["r²SCAN single point with independent-particle optics (10 atoms, 300 k-points, 150-point k-mesh for the optics, 143 bands, k·p interpolation between the k-points): 47 s on 4 vCPUs (Intel Xeon)."]}}